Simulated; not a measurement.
{"formula": "Cs2PbCl4", "space_group": "I4/mmm", "property": "refractive index and optical absorption", "method": {"name": "r²SCAN+rVV10 by independent particles, moved to HSE06's gap, without excitons, local fields, phonons or spin–orbit coupling", "program": "dft", "known_error": "In our tests on 54 crystals with direct gaps over 1.2 eV, it missed the refractive index measured below the gap by 3% on average, while Abbe numbers were about a quarter too high, and absorption near the edge was often only half the measured."}, "notes": ["If p, d or f levels of Pb form a band edge, spin–orbit coupling mixes them, which can shrink the spread between polarisations.", "The onsets share the error of HSE06's gap. In our tests on ten halides of Tl or Pb, HSE06 without spin–orbit coupling missed the measured gap by 0.3 eV on average, either way.", "If this is a halide perovskite, its gap with the coupling is far too narrow: in our tests by 0.5 eV with germanium, and in static cubic cells by 1.1 to 2.1 with tin and 1.5 with lead.", "Coordinates of k are in the reciprocal axes of the conventional cell.", "The remaining notes are on the crystal's structure and ground state.", "Without spin–orbit coupling, the gap in r²SCAN+rVV10 of a halide of Tl or Pb is typically about 10% too narrow.", "With spin–orbit coupling a gap in r²SCAN+rVV10 is usually too narrow, so it needn't be nearer the real one than the gap without."], "caution": "Some of these results are doubtful; see the notes after them.", "values": {"refractive_index_at_long_wavelengths": 1.78, "electronic_permittivity": 3.18, "refractive_index_at_589_nm": 1.85, "refractive_index_at_589_nm_by_polarisation": {"across c": 1.87, "along c": 1.8}, "birefringence_at_long_wavelengths": 0.039, "birefringence_at_589_nm": 0.068, "abbe_number": 15, "onset_of_direct_absorption_at_1_per_μm_eV": 3.29, "onset_above_band_gap_eV": 0.0, "onset_of_direct_absorption_at_10_per_μm_eV": 4.03, "direct_absorption_at_589_nm_per_μm": 0, "efficiency_of_an_ideal_solar_cell_0.5_μm_thick_by_direct_absorption_percent": 2.3}, "structure": {"cell": {"a": 5.591, "c": 17.233}, "sites": [["Cs", "4e", 0, 0, 0.3604], ["Pb", "2a", 0, 0, 0], ["Cl", "4c", 0, 0.5, 0], ["Cl", "4e", 0, 0, 0.1656]], "relaxed_in": "r²SCAN+rVV10", "starting_structure": "a calculated one, made by putting other elements into a structure from the Materials Project or the Crystallography Open Database and relaxing it with the learned potential PET-OMat"}, "ground_state": {"method": "r²SCAN+rVV10", "program": "dft", "energy_above_hull_meV_per_atom": 31, "magnetic_order": "none"}, "notes_on_the_results": {"notes": ["Every transition is moved up by 0.41 eV, which makes the least direct gap 3.29 eV, as in HSE06. That is also its band gap.", "The transition across r²SCAN+rVV10's least direct gap, at the zone-boundary point k = (0.5, 0.5, 0), is allowed: its Kane energy 2|p|²/m is 3.65 eV, as a mean over polarisations (5.5 across c and 0.00 along c). Another strong transition lies only 0.11 eV higher, and isn't counted.", "Some polarisation reaches 1 per μm at 3.29 eV, and at 4.31 eV all of them do, a spread of 1.02 eV. By axis, it is first reached at 3.29 eV across c and 4.31 eV along c.", "Up to 10 eV, the mean ε₂, smoothed by 0.1 eV, has peaks of 1.8 at 4.7 eV, 3.7 at 6.1 eV, 3.2 at 6.6 eV and 2.6 at 9.1 eV.", "Spin–orbit coupling, which is left out, narrows the least direct gap by 0.93 eV, and may move the onsets by as much. The Abbe number would be lower, with the edge so near to blue light. A solar cell's efficiency could be far from this one."]}, "run_times": {"this_property": ["HSE06 single point with band energies (7 atoms, 32 k-points, bands at 1 k-point): 14 s on 16 vCPUs (Intel Xeon).", "r²SCAN+rVV10 single point with independent-particle optics (7 atoms, 75 k-points, 76 bands, k·p interpolation between the k-points): 35 s on 4 vCPUs (Intel Xeon).", "r²SCAN+rVV10 single point with independent-particle optics (7 atoms, 75 k-points, 1 k-point for the optics, 19 empty bands): 35 s on 4 vCPUs (Intel Xeon).", "Together these used 8.4 vCPU-minutes."]}}